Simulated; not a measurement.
{"material": "amorphous B₅₆Si₄₄ oxynitride with 6% N", "nominal_atomic_percent": {"B": 20.97, "N": 3.75, "O": 58.79, "Si": 16.48}, "how_its_cells_were_made": "The learned potential PET-MAD-S 1.6 cooled 6 melts of about 102 atoms (starting temperature 4000 to 4500 K) at 110 to 120 K/ps, with its pressure corrected to DFT's, to 45% of their starting temperature, and then to 300 K in a few ps. VASP, in r²SCAN+rVV10 without spin, then relaxed each glass's atoms and volume at 0 K. Springs kept the hot anions from pairing. So fast a quench leaves more disorder than a real glass has, and the composition may really crystallise or unmix.", "cell": "Number 2 of 6. One cell's values scatter about the glass's.", "atoms_in_the_cell": {"B": 22, "N": 4, "O": 61, "Si": 17}, "structure": {"method": "A learned potential's quench, last relaxed in r²SCAN+rVV10 by our DFT code.", "cubic_cell_side_angstrom": 10.836, "positions_angstrom": {"B": [[6.69, 7.02, 8.65], [2.94, 7.23, 2.6], [0.69, 0.66, 0.78], [10.8, 5.98, 10.56], [4.49, 3.24, 9.83], [0.03, 2.69, 9.98], [4.74, 5.07, 0.53], [7.5, 2.09, 5.71], [2.23, 2.81, 8.68], [9.35, 4.63, 9.22], [4.72, 9.77, 5.3], [6.67, 0.14, 4.37], [10.35, 6.79, 2.09], [0.15, 0.1, 6.97], [0.96, 4.75, 6.29], [3.52, 1.74, 7.1], [1.88, 6.75, 5.98], [4.4, 6.44, 9.17], [0.24, 9.1, 8.77], [3.19, 2.44, 4.79], [8.81, 9.71, 4.52], [6.64, 5.48, 4.67]], "N": [[9.63, 3.44, 10.08], [1.42, 9.97, 3.36], [5.64, 2.52, 9.43], [1.41, 5.84, 7.08]], "O": [[9.73, 5.86, 9.7], [1.19, 6.13, 10.01], [5.45, 0.67, 0.64], [9.45, 3.02, 2.01], [6.74, 0.42, 9.1], [2.46, 1.33, 4.47], [0.17, 3.71, 6.66], [3.33, 9.8, 5.4], [8.58, 2.95, 5.8], [10.66, 2.44, 4.38], [2.51, 5.93, 2.76], [9.57, 6.21, 5.98], [10.35, 10.48, 1.26], [7.24, 1.47, 4.56], [2.41, 8.12, 1.67], [0.26, 1.51, 10.65], [0.54, 1.32, 2.26], [5.28, 8.51, 5.45], [10.26, 1.24, 6.78], [10.18, 8.11, 1.77], [3.25, 6.93, 8.68], [7.19, 5.21, 5.88], [3.21, 6.83, 5.78], [10.55, 8.85, 10.03], [1.83, 10.68, 0.76], [6.78, 1.96, 6.87], [5.71, 8.95, 1.07], [7.74, 6.98, 7.77], [4.47, 3.77, 0.27], [3.29, 3.51, 3.92], [3.9, 7.73, 3.41], [10.27, 6.4, 3.39], [7.76, 1.85, 0.4], [4.45, 0.91, 7.64], [9.53, 10.68, 3.79], [5.38, 0.05, 5.04], [4.49, 6.06, 10.48], [0.96, 10.48, 5.98], [7.43, 6.98, 1.49], [10.6, 5.91, 1.08], [1.34, 4.84, 4.94], [9.46, 8.54, 4.78], [8.7, 4.59, 8.02], [6.81, 7.68, 9.83], [2.27, 1.85, 7.71], [3.79, 2.53, 6.01], [10.76, 10.26, 8.15], [6.5, 10.7, 2.94], [7.64, 4.46, 0.9], [7.58, 9.95, 4.92], [8.21, 9.25, 0.45], [1.04, 8.15, 8.23], [7.32, 5.23, 3.49], [1.05, 3.21, 9.24], [5.33, 5.39, 1.73], [0.97, 7.46, 5.24], [3.39, 3.46, 9.01], [5.51, 6.42, 8.35], [1.08, 3.86, 2.51], [5.39, 5.98, 4.63], [3.91, 10.31, 2.34]], "Si": [[1.67, 6.68, 8.55], [10.81, 10.67, 2.88], [10.25, 7.16, 4.85], [8.62, 3.2, 0.64], [2.08, 10.61, 4.84], [6.93, 5.5, 1.94], [5.93, 1.43, 8.09], [2.12, 4.57, 3.54], [5.44, 10.38, 1.81], [9.79, 9.09, 0.55], [6.99, 8.18, 0.49], [6.45, 1.36, 10.44], [4.46, 7.26, 4.87], [10.79, 2.78, 2.82], [2.46, 9.74, 1.97], [8.31, 5.74, 6.9], [10.12, 2.58, 5.9]]}}, "density": {"method": "The volume that VASP's r²SCAN+rVV10 gave after the learned potential's quench.", "known_error": "It was 4% from the measured density (root mean square) in 45 oxide glasses and dense films.", "g_per_cm3": 2.28}, "thermal_conductivity": {"method": "Calculated by the harmonic theory of Allen and Feldman, in r²SCAN+rVV10 without spin, by our plane-wave PAW DFT code. That relaxed the cell's atoms again at its volume, to 0.003 eV/Å, and found its force constants by perturbation theory, at 500 eV and Γ. They were interpolated to 4×4×4 wavevectors, with the long-ranged forces of the Born charges. A mode's diffusivity sums its couplings to the others by the heat flux, and we gave that sum's delta function a Gaussian's standard deviation of 1.8 meV, which is four spacings of the lower half of the modes. The modes have Bose–Einstein statistics, and the structure is frozen at every temperature. Anharmonicity, the long free paths of sound waves, any electrons' heat and a film's interfaces are left out.", "known_error": "It usually reads low, and it failed its check on films. For about 55 bulk oxide glasses at room temperature, it gave a median 0.8 of the measured value, and 0.65 to 1.1 for eight in ten. About a quarter of those were measured as diffusivities, which we multiplied by our own heat capacities. For 19 oxide and nitride films the median was 0.8 too, but that range was 0.5 to 1.6, and it predicted the changes between one laboratory's films no better than assuming none. In–Zn and In–Ga–Zn oxides read 0.45 to 0.75, and no oxide of Hf or Zr could be checked. Other temperatures are nearly unchecked, and the cold values can be much lower still, as Si₃N₄'s was at 100 K.", "at_300_k_w_per_m_k": 0.864, "along_x_y_and_z_at_300_k_w_per_m_k": [0.851, 0.801, 0.94], "by_temperature_w_per_m_k": {"100 K": 0.406, "150 K": 0.569, "200 K": 0.692, "250 K": 0.788, "300 K": 0.864, "400 K": 0.977, "500 K": 1.06, "600 K": 1.11}}, "dielectric_response": {"method": "Perturbation theory in r²SCAN+rVV10 by our DFT code, on a shifted 2×2×2 mesh, with the ions' part from the harmonic modes at Γ. One soft mode can dominate that part in a cell.", "known_error": "These weren't themselves checked against measurements. In 356 oxide cells both constants were a median 2% above those of a method in VASP, whose static constant erred by about 25% against measured oxides. That one was 1.6 to 1.8 times too high for five of nine films with much La or Zr, and only 0.4 to 0.6 of the four highest measured constants, those of Nb₂O₅, SrTa₂O₆, LaLuO₃ and a bismuth borate.", "electronic_dielectric_constant": 2.38, "static_dielectric_constant": 4.3, "mean_born_charges_e": {"B": 2.34, "N": -1.9, "O": -1.64, "Si": 3.31}}, "run_times": ["r²SCAN+rVV10 relaxation, perturbation theory with a field and Allen–Feldman sums in our DFT code (104 atoms): 411 s on 16 vCPUs (AMD EPYC)."]}